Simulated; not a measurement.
{"formula": "Sr3Fe2SnO9", "space_group": "P-3m1", "property": "relaxed structure and formation energy", "method": {"name": "r²SCAN+U (U = 2.5 eV on Fe)", "program": "dft", "known_error": "On oxides and halides with a U in our tests, it missed measured formation enthalpies by 0.03 eV per atom and volumes by 1% on average. Its competing phases and elements may have used any of our builds. Put on one zero, their energies agreed within 0.13 meV per atom in nine of ten, but about one magnetic run in fifty ended in another state."}, "notes": ["A learned potential took the relaxation's first steps, and DFT finished it. No distortion of lower symmetry was looked for, except any that an order of spins or orbitals brings, so the crystal may be unstable against one.", "The values with spin–orbit coupling rest on a further run, with no atom moved and the spins started along c. All the others leave it out.", "The hull is built from a list of measured and predicted phases of these elements, in the same method. Most of those were relaxed by a learned potential and then loosely by DFT, which in a few left the potential's cell as it was.", "The energies of the metals with a U, and of O₂, F₂ and Cl₂, each have a shift that is fitted to measured formation enthalpies.", "The states at the Fermi level are averaged over about 0.1 eV.", "A label such as Sr1 counts that element's sites, in the structure's order.", "The formation energy is relative to fcc Sr (ferromagnetic in r²SCAN, unlike the real metal; the moments lower that metal by about 8 meV per Sr atom), Fe's fitted energy, grey Sn and O₂'s fitted energy.", "Our list of phases has no other structure of this formula, so none was compared.", "r²SCAN+U can choose the wrong magnetic order, or give one to a crystal that really has none."], "caution": "Some of these results are doubtful; see the notes after them.", "values": {"formation_energy_eV_per_atom": -2.31, "energy_above_hull_meV_per_atom": 38, "band_gap_eV": 0.0, "states_at_fermi_level_per_eV_per_atom": 0.1, "unenhanced_sommerfeld_coefficient_mJ_per_K2_per_mol_of_atoms": 0.23, "density_g_per_cm3": 5.84, "volume_Å3_per_atom": 12.09, "magnetic_order": "ferromagnetic", "kind_of_order_is_decided_in_this_method": true, "net_moment_μB_per_formula_unit": 8.0, "formation_energy_with_spin_orbit_eV_per_atom": -2.308, "band_gap_with_spin_orbit_eV": 0.0, "states_at_fermi_level_with_spin_orbit_per_eV_per_atom": 0.1, "dimensions_of_bonding": 3, "is_polar": false, "nearest_neighbours_Å": {"Fe–O": 1.92, "Sn–O": 2.02, "Sr–O": 2.74}, "neighbours": {"Sr1": "12 O (6 at 2.75 and 6 at 2.78 Å) [SrO₁₂ cuboctahedron]", "Sr2": "12 O (3 at 2.74, 6 at 2.78 and 3 at 2.84 Å) [SrO₁₂ cuboctahedron]", "Fe": "6 O (3 at 1.92 and 3 at 1.95 Å) [FeO₆ octahedron]", "Sn": "6 O at 2.02 Å [SnO₆ octahedron]", "O1": "2 Fe at 1.95 Å (180° apart) and 4 Sr (2 at 2.74 and 2 at 2.78 Å)", "O2": "1 Fe at 1.92 Å, 1 Sn at 2.02 Å (Fe–O–Sn 179°) and 4 Sr (1 at 2.75, 2 at 2.78 and 1 at 2.84 Å)"}, "shortest_distances_of_other_pairs_Å": {"Sr–Fe": 3.32, "Sr–Sn": 3.4, "Fe–Fe": 3.9, "Sr–Sr": 3.9, "Fe–Sn": 3.94}, "lowest_mixture_of_other_formulas": [{"formula": "SrFeO3", "space_group": "Pm-3m", "share_of_atoms": 0.667, "formation_energy_eV_per_atom": -2.236, "structure_is_from": "the Materials Project"}, {"formula": "SrSnO3", "space_group": "Pnma", "share_of_atoms": 0.333, "formation_energy_eV_per_atom": -2.571, "structure_is_from": "the Materials Project"}], "energy_above_that_mixture_meV_per_atom": 38}, "structure": {"cell": {"a": 5.551, "c": 6.795}, "sites": [["Sr", "1a", 0, 0, 0], ["Sr", "2d", "1/3", "2/3", 0.3262], ["Fe", "2d", "1/3", "2/3", 0.837], ["Sn", "1b", 0, 0, 0.5], ["O", "3e", 0.5, 0, 0], ["O", "6i", 0.1706, 0.8294, 0.6744]], "relaxed_in": "r²SCAN+U (U = 2.5 eV on Fe)", "before_relaxation": {"source": "a calculated one from the Alexandria database", "space_group": "P-3m1", "cell": {"a": 5.639, "c": 6.916}, "sites": [["Sr", "1a", 0, 0, 0], ["Sr", "2d", "1/3", "2/3", 0.325], ["Fe", "2d", "1/3", "2/3", 0.8369], ["Sn", "1b", 0, 0, 0.5], ["O", "3e", 0.5, 0, 0], ["O", "6i", 0.1699, 0.8301, 0.6737]]}}, "notes_on_the_results": {"notes": ["Through its 12 O, Sr1 shares faces with 6 Sr, 6 Fe and 2 Sn, and corners with 12 Sr. Through its 12 O, Sr2 shares faces with 6 Sr, 5 Fe and 3 Sn, and corners with 12 Sr. Through its 6 O, Fe shares faces with 8 Sr, and corners with 3 Fe (Fe–O–Fe 180°) and 3 Sn. Through its 6 O, Sn shares faces with 8 Sr, and corners with 6 Fe.", "The Fe ions lie on a symmetry axis and, by a rough count from the net moment, may have their d level partly filled, and no run started from a Jahn–Teller distortion that alternates from ion to ion. So r²SCAN+U could have missed a gap that needs such a distortion, or an order of the orbitals or charges.", "Occupations of the d shells' natural orbitals, out of 1 for each spin, with U = 2.5 eV on Fe: Fe, majority 1.00 × 3, 0.88 × 2 and minority 0.29 × 2, 0.16 × 2, 0.15.", "The electrons with a U may settle in several states, and this is the lowest that a search found in this cell.", "Its electrons could fill whole bands, but these overlap the next by at least 0.71 eV.", "The crystal comes out as a metal with its U, which suits insulators: a U favours moments, and an order of charges or orbitals that would open a gap can be missed."]}, "run_times": {"relaxation_and_ground_state": ["The learned potential PET-OMat, first guess at the structure, which DFT may not use (15 atoms): 7 s on 4 vCPUs (AMD EPYC).", "r²SCAN+U single point, 15 runs (15 atoms, spin-polarised): from 10 s to 35 s (both of those: 4×4×4 k-mesh) on 4 vCPUs (AMD EPYC), summing to 4.8 min.", "r²SCAN+U single point, 10 runs (spin-polarised): from 10 s (30 atoms, 72 k-points, light settings) to 55 s (60 atoms, 96 k-points, light settings) on 16 vCPUs (AMD EPYC), summing to 3.1 min.", "r²SCAN+U search for the lowest filling of the orbitals, 2 runs (15 atoms, 18 k-points, spin-polarised, light settings): 8 to 9 s each on 4 vCPUs (AMD EPYC).", "r²SCAN+U relaxation, 2 runs (spin-polarised): 21 s (15 atoms, 288 k-points, 6 steps) and 26 s (30 atoms, 144 k-points, 5 steps) on 16 vCPUs (AMD EPYC).", "r²SCAN+U single point (15 atoms, 144 k-points, light settings): 11 s on 4 vCPUs (AMD EPYC).", "r²SCAN+U single point (15 atoms, 144 k-points, light settings): 26 s on 16 vCPUs (AMD EPYC).", "r²SCAN+U single point with band energies, 5 runs (15 atoms, 486 k-points, spin-polarised): from 17 s (bands at 30 k-points) to 39 s (bands at 441 k-points) on 16 vCPUs (AMD EPYC), summing to 2.0 min.", "r²SCAN+U single point with density of states (15 atoms, 135 k-points, 1,080-point k-mesh for the density of states, spin-polarised): 18 s on 16 vCPUs (AMD EPYC).", "r²SCAN+U+SOC single point with density of states (15 atoms, 135 k-points, 1,080-point k-mesh for the density of states): 2.2 min on 16 vCPUs (AMD EPYC).", "Together these used 2.7 vCPU-hours."]}}